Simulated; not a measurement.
{"formula": "Ba3ScTi2O9", "space_group": "P-3m1", "property": "plasma frequency and Fermi velocity", "method": {"name": "r²SCAN", "program": "The DFT code and BoltzTraP2 26.3.1", "known_error": "In our tests on 28 metals, its plasma frequencies missed the measured ones by 13% in the median and were mostly too high, most of all in the magnets Fe and FeSn, at 1.7 and 2.6 times the measured."}, "notes": ["BoltzTraP2 interpolated the bands from 336 irreducible k-points. The sums over the Fermi surface are at 300 K, without spin–orbit coupling. The plasma frequency is Drude's, unscreened. All electrons are taken to have one mean free path λ, which isn't calculated. Correlations that make electrons heavier are left out.", "These are the figures of the magnetic order that is given, and can change much with that order.", "The remaining notes are on the crystal's structure and ground state.", "r²SCAN can give a metal moments that are too large, or that the real one lacks, and can choose the wrong order."], "caution": "The crystal's structure or ground state is in some doubt; see the notes after the results.", "values": {"plasma_frequency_eV": 1.38, "rms_fermi_velocity_1e5_m_per_s": 1.7, "resistivity_times_mean_free_path_1e-16_ohm_m2": 47.0, "lowest_plasma_frequency_eV": 1.04, "highest_plasma_frequency_eV": 1.52, "resistivity_times_mean_free_path_along_best_axis_1e-16_ohm_m2": 39.0, "resistivity_times_mean_free_path_along_worst_axis_1e-16_ohm_m2": 80.1, "spin_polarisation_of_current_percent": -100}, "structure": {"cell": {"a": 5.737, "c": 7.042}, "sites": [["Ba", "1a", 0, 0, 0], ["Ba", "2d", "1/3", "2/3", 0.3292], ["Sc", "1b", 0, 0, 0.5], ["Ti", "2d", "1/3", "2/3", 0.8257], ["O", "3e", 0.5, 0, 0], ["O", "6i", 0.1726, 0.8274, 0.6751]], "relaxed_in": "r²SCAN", "starting_structure": "a calculated one from the Alexandria database"}, "ground_state": {"method": "r²SCAN", "program": "dft", "energy_above_hull_meV_per_atom": 26, "magnetic_order": "ferromagnetic", "kind_of_order_is_decided_in_this_method": false}, "notes_on_the_results": {"notes": ["The plasma frequency is 1.52 eV in the ab plane and 1.04 along c, with a root mean square of 1.38.", "The resistivity times λ is 39.0 × 10⁻¹⁶ Ω m² in the ab plane and 80.1 along c, with a harmonic mean of 47.0.", "The mean plasma frequency is 0.04 eV for the majority spin and 1.38 eV for the minority spin, which add in squares. In these sums the two spins have 0.00 and 0.34 states per eV and atom. With one relaxation time, the current's spin polarisation is 100%, in favour of the minority spin.", "The remaining notes are on the crystal's structure and ground state.", "The magnetic order is undecided, since the lowest states are too close to rank with confidence.", "The ground state's Fermi level lies about 0.2 eV below a gap of about 2.7 eV, with 1 hole between them for every 15 atoms. The crystal's carriers and moments are those of holes in its anions' p bands. A functional without exact exchange spreads such holes too far, and so can a hybrid on the same symmetric structure. A real crystal would probably trap them, on single anions or in bonds between two, and not be a magnetic metal."]}, "run_times": {"this_property": ["r²SCAN single point with band energies, 5 runs (15 atoms, 486 k-points, spin-polarised): from 18 s (bands at 55 k-points) to 29 s (bands at 320 k-points) on 16 vCPUs (AMD EPYC), summing to 2.0 min.", "BoltzTraP2, band interpolation and Boltzmann transport, 3 runs (15 atoms, 15 bands): from 4 s (55 irreducible k-points) to 7 s (336 irreducible k-points) on 4 vCPUs (AMD EPYC), summing to 16 s.", "Together these used 33 vCPU-minutes."]}}